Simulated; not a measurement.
{"title": "HBr splitting its H–Br bond, from starts over TiBr₂ and O, on bare anatase TiO₂(001) (after 2 HBr)", "sort": "a cation's further halogenation", "process": "chemical etching, by neutral molecules or atoms in a vacuum, with no ions, light or solvent", "equation": "*TiBr₂ + HBr(g) → *TiBr₂–Br + H (on 1 O), where Br113 is shared with Ti93", "notation": "A star marks an atom that is bound to the rest of the solid, a dot a dangling bond, and (g) one molecule or atom in the gas. A cation is written with every halogen that touches it, shared ones included, and without its other anions, so that isn't its valence.", "surface": "bare anatase TiO₂(001). The surface had already been through *Ti + *O + HBr(g) → *Ti–Br + *O–H. Then came *TiBr + *O + HBr(g) → *TiBr–Br + *O–H. Each earlier step gave the lowest such product that a search found, whatever its barrier. A freer search of one of those steps ended with another bond broken, and the search for this step didn't start from that form, whatever its energy.", "molecules": ["HBr, hydrogen bromide"], "series": [{"series": "A molecule parts over two of the surface's atoms (the etchant: HBr; the proton's relay: none; the earlier steps: 2 × HBr on one cation; the atoms to which its halves are drawn: a cation and O)", "what_changes": "the surface and its site", "here": "bare anatase TiO₂(001); Ti and O"}, {"series": "A molecule parts over two of the surface's atoms (the etchant: HBr; the proton's relay: none; the surface: bare anatase TiO₂(001); the atoms to which its halves are drawn: Ti and O; the earlier steps' gas: HBr)", "what_changes": "the number of earlier steps on that atom", "here": "2"}, {"series": "A molecule parts over two of the surface's atoms (the etchant: HX; the proton's relay: none; the surface: bare anatase TiO₂(001); the earlier steps: 2 × HX on one Ti; the atoms to which its halves are drawn: Ti and O)", "what_changes": "the halogen X", "here": "Br"}], "method": {"slab": "The slab was cut from the bulk crystal, with 4 trilayers, of which the lowest 2 are held. Its back is bare and relaxed. For this record DFT relaxed all but the 54 held atoms of the slab's 112 (Ti₃₆H₂O₇₂Br₂), in a periodic cell of 11.33 by 11.33 Å at 90° (1.28 nm²) that is 25 Å high.", "dft": "Plane-wave PAW DFT, with a cutoff of 540 eV (around which the plane waves fade out), a 2×2 mesh of k-points shifted from Γ by 0.5 and 0.5 of a step, Gaussian smearing of 0.01 eV and a dipole correction. Each gas is one molecule in a box, at the same cutoff. Structures were converged on r²SCAN+rVV10's own forces, to 0.03 eV/Å unless a doubt says otherwise, by our optimiser, in which a learned potential only chooses the next point. Each energy is then a single point with a search for lower electronic states, magnetic ones included. The values in HSE06-D3(BJ), rev-vdW-DF2, RPBE and ωB97M-V are such single points on r²SCAN+rVV10's structures, and not those methods' own minima or saddles. RPBE has no dispersion term, so can put a state that dispersion binds, as it does a large adsorbed molecule, far too high.", "search": "Paths were searched with the potential PET-MAD (PET-MAD-S 1.6, learned from r²SCAN without spin), with D3(BJ) added. From 4 choices of reacting atoms it relaxed 80 poses with the bonds half made, tried to climb from 16 of them to saddles, and drove the bonds from 26 other starts, and found 0 paths. The choices were of these sorts: over two bonded atoms; over two atoms that aren't bonded. 2 of the lowest paths were then tried in DFT. The record gives one that runs downhill from the gas if there is one, and otherwise the lowest, preferring those without side reactions. Each saddle has a negative curvature in DFT, and was followed down on both sides. A lower path, or another reaction altogether, may exist. Any barrier between the gas and the path's start wasn't searched for in DFT. Beside those counts, a second search from 40 new starts, with another learned potential, offered DFT two further paths. The path that is given came from it.", "zero_point_terms": "They are harmonic, from the vibrations of 13 atoms at and around the reacting bonds, with all the others held.", "warnings": "The optimiser's points go through the program's interface for dynamics, which can warn of a trajectory's energy whenever the search jumps to an unrelated structure. A real change of electronic state at a given structure shows against its single point, and is then listed as a doubt."}, "known_errors": ["This sort of step hasn't been checked against measurements. Where 17 saddles from the same search were set against experiments, mostly for small molecules on silicon and metals, r²SCAN+rVV10's energy from the gas was off by 0.38 eV on average (70% of their mean size), and too low in 16.", "In a random 44 steps with a whole barrier, a harder search from another seed moved that by a mean 0.04 eV (3%), and lowered no highest saddle by over 0.05 eV, but in two it found only a barrier 0.3 or 0.5 eV (5 or 48%) higher. Of eight with a partial or stray path, it lowered one by 1.05 eV (75% of those barriers' mean). Of 11 with no barrier, it gave a saddle in one. ", "Energies are electronic ones, extrapolated to no smearing, with no zero-point, thermal or entropy terms and no spin–orbit coupling. They hold for this slab and coverage, and the slab's size wasn't varied for this case.", "A surface that earlier steps prepared may not be in its lowest form. "], "doubts": ["This slab is the plain cut, which leaves out any reconstruction of the real clean face. An adsorbate can open its strained Ti–O–Ti bridges.", "Some of these results are doubtful; see the notes after them."], "reacting_bonds": {"mechanism_searched": "The molecule's Br goes to Ti. Its H is drawn towards O, but may end elsewhere.", "site_and_mechanism": "over two atoms that aren't bonded", "bonds_to_form": ["Ti91–Br113"], "bonds_to_break": ["Br113–H114"], "pairs_that_the_search_drew_together": ["O84–H114"]}, "outcome": "One saddle was found on the path. The lowest product found is another form of *TiBr₂–Br + H (on 1 O).", "values": [{"quantity": "barrier", "definition": "The energy of the saddle less that of the path's start.", "eV": {"r²SCAN+rVV10": 0.91, "HSE06-D3(BJ)": 1.0, "rev-vdW-DF2": 1.0, "RPBE": 1.53, "ωB97M-V": 1.14}, "agreement": "The slab's 4 methods with dispersion span 0.23 eV, or 25% of r²SCAN+rVV10's value.", "zero_point_term_to_add_eV": {"r²SCAN+rVV10": -0.05}}, {"quantity": "saddle's energy from the gas", "definition": "The energy of the saddle less that of the reactants apart. It's negative where the saddle lies below the gas's level.", "eV": {"r²SCAN+rVV10": 0.61, "HSE06-D3(BJ)": 0.67, "rev-vdW-DF2": 0.77, "RPBE": 1.67, "ωB97M-V": 0.85}, "agreement": "The slab's 4 methods with dispersion agree on the sign, and span 0.24 eV, or 39% of r²SCAN+rVV10's value. RPBE, without dispersion, has the same sign as r²SCAN+rVV10.", "zero_point_term_to_add_eV": {"r²SCAN+rVV10": -0.01}}, {"quantity": "reverse barrier", "definition": "The energy of the saddle less that of the path's end.", "eV": {"r²SCAN+rVV10": 1.22, "HSE06-D3(BJ)": 1.29, "rev-vdW-DF2": 1.13, "RPBE": 1.05, "ωB97M-V": 1.36}, "agreement": "The slab's 4 methods with dispersion span 0.23 eV, or 19% of r²SCAN+rVV10's value.", "zero_point_term_to_add_eV": {"r²SCAN+rVV10": -0.18}}, {"quantity": "largest rise", "definition": "Each method's own largest rise from one state to a later one, between the reactants and the products, among the states that it calculated. In r²SCAN+rVV10 it's from the path's start to the saddle.", "eV": {"r²SCAN+rVV10": 0.91, "HSE06-D3(BJ)": 1.0, "rev-vdW-DF2": 1.0, "RPBE": 1.67, "ωB97M-V": 1.14}, "agreement": "The slab's 4 methods with dispersion span 0.23 eV, or 25% of r²SCAN+rVV10's value.", "zero_point_term_to_add_eV": {"r²SCAN+rVV10": -0.05}}, {"quantity": "adsorption energy", "definition": "The energy of the path's start less that of the reactants apart. It's negative where the gas binds, before it reacts. Only places near the reacting sites were searched.", "eV": {"r²SCAN+rVV10": -0.3, "HSE06-D3(BJ)": -0.33, "rev-vdW-DF2": -0.23, "RPBE": 0.13, "ωB97M-V": -0.29}, "agreement": "The slab's 4 methods with dispersion agree on the sign, and span 0.10 eV, or 33% of r²SCAN+rVV10's value. RPBE, without dispersion, has the opposite sign to r²SCAN+rVV10.", "zero_point_term_to_add_eV": {"r²SCAN+rVV10": 0.04}}, {"quantity": "reaction energy", "definition": "The energy of the path's end less that of the reactants apart. It's negative where the step releases energy. The product is the minimum in which this path ends, and may not be the lowest.", "eV": {"r²SCAN+rVV10": -0.61, "HSE06-D3(BJ)": -0.63, "rev-vdW-DF2": -0.36, "RPBE": 0.61, "ωB97M-V": -0.52}, "agreement": "The slab's 4 methods with dispersion agree on the sign, and span 0.27 eV, or 44% of r²SCAN+rVV10's value. RPBE, without dispersion, has the opposite sign to r²SCAN+rVV10.", "zero_point_term_to_add_eV": {"r²SCAN+rVV10": 0.17}}, {"quantity": "reaction energy to the lowest product found", "definition": "The energy of the same bond's splitting, to the lowest product found, which another step's search on this surface had reached, and DFT relaxed again here. No path to that product was calculated. This case's series take this value. In it Ti91 is bonded to O100, O103, O82, Br111, Br109 and Br113; Br113 is bonded to Ti94 and Ti91; H114 is bonded to O82. The lowest product also has Ti94–O103 and Ti96–Br109 formed, and Ti94–Br109 parted, which its energy includes.", "eV": {"r²SCAN+rVV10": -0.73, "HSE06-D3(BJ)": -0.63, "rev-vdW-DF2": -0.53, "RPBE": 0.27, "ωB97M-V": -0.63}, "agreement": "The slab's 4 methods with dispersion agree on the sign, and span 0.20 eV, or 27% of r²SCAN+rVV10's value. RPBE, without dispersion, has the opposite sign to r²SCAN+rVV10."}], "rate_constants": {"about": "log₁₀ of rates in s⁻¹ over one saddle at one site, by harmonic transition-state theory. Each takes its method's energies, and r²SCAN+rVV10's quantum vibrations of the atoms that the zero-point terms cover, with those under 50 cm⁻¹ raised to that. The spread is that of the methods with dispersion. It isn't the whole error, since tunnelling, other paths, anharmonic motion and the other atoms' entropy are left out. None is given where a barrier is too low for the theory, or from a molecule that the method binds by under 3kT. They haven't been checked against measurements, and aren't rates of growth or etching.", "tables": [{"of": "From the gas over the saddle. It's for a free site and an ideal gas at 1 Torr, and holds while adsorbed molecules mostly desorb again. None is given where they would mostly fill the site.", "rates": [{"celsius": 25, "log10_per_second": {"r²SCAN+rVV10": -7.8, "HSE06-D3(BJ)": -8.8, "rev-vdW-DF2": -10.5, "RPBE": -25.7, "ωB97M-V": -11.8}, "spread_in_decades": 4.0}, {"celsius": 250, "log10_per_second": {"r²SCAN+rVV10": -3.4, "HSE06-D3(BJ)": -4.0, "rev-vdW-DF2": -5.0, "RPBE": -13.6, "ωB97M-V": -5.7}, "spread_in_decades": 2.3}, {"celsius": 600, "log10_per_second": {"r²SCAN+rVV10": -1.0, "HSE06-D3(BJ)": -1.3, "rev-vdW-DF2": -1.9, "RPBE": -7.1, "ωB97M-V": -2.3}, "spread_in_decades": 1.3}]}, {"of": "From the path's start over the saddle. The molecule can desorb instead, so this doesn't rank gases by how readily they react.", "rates": [{"celsius": 25, "log10_per_second": {"r²SCAN+rVV10": -2.7, "HSE06-D3(BJ)": -4.1, "rev-vdW-DF2": -4.1, "RPBE": null, "ωB97M-V": -6.5}, "spread_in_decades": 3.8}, {"celsius": 250, "log10_per_second": {"r²SCAN+rVV10": 3.5, "HSE06-D3(BJ)": 2.7, "rev-vdW-DF2": 2.7, "RPBE": null, "ωB97M-V": 1.4}, "spread_in_decades": 2.1}, {"celsius": 600, "log10_per_second": {"r²SCAN+rVV10": 6.8, "HSE06-D3(BJ)": 6.3, "rev-vdW-DF2": null, "RPBE": null, "ωB97M-V": 5.6}}]}, {"of": "Backwards from the path's end over the saddle.", "rates": [{"celsius": 25, "log10_per_second": {"r²SCAN+rVV10": -4.4, "HSE06-D3(BJ)": -5.7, "rev-vdW-DF2": -3.0, "RPBE": -1.7, "ωB97M-V": -6.9}, "spread_in_decades": 3.9}, {"celsius": 250, "log10_per_second": {"r²SCAN+rVV10": 3.3, "HSE06-D3(BJ)": 2.6, "rev-vdW-DF2": 4.1, "RPBE": 4.9, "ωB97M-V": 1.9}, "spread_in_decades": 2.2}, {"celsius": 600, "log10_per_second": {"r²SCAN+rVV10": 7.6, "HSE06-D3(BJ)": 7.1, "rev-vdW-DF2": 8.0, "RPBE": 8.5, "ωB97M-V": 6.7}, "spread_in_decades": 1.3}]}]}, "states": {"about": "All of these are r²SCAN+rVV10's, unless a key names another method. An atom's number is its place in the cell, and a bonded neighbour is any atom within about 1.3 times the sum of the covalent radii, which at a saddle can be a mere contact. Energies count from the surface before the step, with any arriving gas far away. An imaginary wavenumber is from DFT's curvature along a direction that the optimiser's model gave, so its size is a lower limit. Stiff vibrations are the harmonic ones above 1300 cm⁻¹, of the atoms around the reacting bonds alone. A slab's gap and edges are those of the whole thin slab at its k-points, surface states and underside included, so they aren't the material's own. Those points omit Γ, so they can overstate even the slab's gap, and serve only to compare states. Where a molecule has no bound empty level, its LUMO is a state of its box. The dipole is the whole cell's, and is positive where its positive end is on top.", "in_order": [{"state": "the surface before the step", "is": "a minimum", "stiff_vibrations_per_cm": [3756], "bonded_neighbours_Å": {"O84": "Ti66 1.90, Ti93 1.94, Ti96 1.95", "Ti91": "O100 1.80, O82 1.83, O103 1.84, Br111 2.46, Br109 2.78"}, "bader_charges_e": {"O84": -1.19, "Ti91": 2.19}, "gap_eV": {"r²SCAN+rVV10": 2.18, "HSE06-D3(BJ)": 3.11}, "band_edges_from_the_vacuum_eV": {"r²SCAN+rVV10": {"highest_filled": -7.25, "lowest_empty": -5.07}, "HSE06-D3(BJ)": {"highest_filled": -7.76, "lowest_empty": -4.65}}, "dipole_e_Å": -0.59}, {"state": "the arriving gas", "is": "a molecule of HBr", "lengths_Å": {"Br113–H114": 1.42}, "stiff_vibrations_per_cm": [2637], "bonded_neighbours_Å": {"Br113": "H114 1.42", "H114": "Br113 1.42"}, "bader_charges_e": {"Br113": -0.13, "H114": 0.13}, "homo_lumo_gap_eV": {"r²SCAN+rVV10": 6.8, "HSE06-D3(BJ)": 7.31}}, {"state": "the path's start", "is": "a minimum", "energy_eV": -0.3, "lengths_Å": {"Ti91–Br113": 3.04, "Br113–H114": 1.43, "O84–H114": 4.1}, "stiff_vibrations_per_cm": [2584, 3716], "bonded_neighbours_Å": {"O84": "Ti66 1.89, Ti93 1.94, Ti96 1.95", "Ti91": "O100 1.79, O82 1.84, O103 1.86, Br111 2.53, Br109 2.74, Br113 3.04", "Br113": "H114 1.43, Ti91 3.04", "H114": "Br113 1.43"}, "bader_charges_e": {"O84": -1.19, "Ti91": 2.21, "Br113": -0.11, "H114": 0.16, "sum over the atoms from the gas": 0.04}, "gap_eV": {"r²SCAN+rVV10": 2.25, "HSE06-D3(BJ)": 3.18}, "dipole_e_Å": -0.43}, {"state": "the saddle", "is": "a saddle", "energy_eV": 0.61, "lengths_Å": {"Ti91–Br113": 2.97, "Br113–H114": 1.66, "O84–H114": 1.33}, "angles_deg": {"H114–Br113–Ti91": 73}, "imaginary_wavenumber_per_cm": 848, "stiff_vibrations_per_cm": [3669], "bonded_neighbours_Å": {"O84": "Ti93 2.00, Ti96 2.02, Ti66 2.04", "Ti91": "O100 1.78, O82 1.85, O103 1.89, Br111 2.48, Br109 2.80, Br113 2.97", "Br113": "H114 1.66, Ti91 2.97", "H114": "Br113 1.66"}, "bader_charges_e": {"O84": -1.23, "Ti91": 2.19, "Br113": -0.45, "H114": 0.39, "sum over the atoms from the gas": -0.06}, "gap_eV": {"r²SCAN+rVV10": 1.98, "HSE06-D3(BJ)": 2.89}, "dipole_e_Å": -0.74}, {"state": "the path's end", "is": "a minimum", "energy_eV": -0.61, "lengths_Å": {"Ti91–Br113": 2.74, "Br113–H114": 3.72, "O84–H114": 0.99}, "stiff_vibrations_per_cm": [3181, 3576], "bonded_neighbours_Å": {"O84": "H114 0.99, Ti96 2.07, Ti66 2.08, Ti93 2.09", "Ti91": "O100 1.74, O103 1.87, O82 1.91, Br111 2.51, Br113 2.74, Br109 2.88", "Br113": "Ti93 2.57, Ti91 2.74", "H114": "O84 0.99"}, "bader_charges_e": {"O84": -1.27, "Ti91": 2.19, "Br113": -0.57, "H114": 0.63, "sum over the atoms from the gas": 0.06}, "gap_eV": {"r²SCAN+rVV10": 2.07, "HSE06-D3(BJ)": 2.97}, "dipole_e_Å": -0.73, "other_bonds_since_the_reactants": "Ti93–Br113 formed"}]}, "structures": {"about": "Positions in Å of the reacting groups and the atoms that hold them, with the vacuum along +z. The minima and saddles are r²SCAN+rVV10's. The slab is periodic in its plane, so two bonded atoms may be printed a cell apart.", "the path's start": "Ti66 1.87 9.35 11.24; O82 2.13 12.76 13.53; O84 1.85 8.98 13.10; Ti91 1.84 11.66 14.97; Ti93 -0.03 9.22 13.55; Ti96 3.71 9.10 13.64; O100 0.40 10.69 14.52; O103 3.19 10.40 14.77; Br109 3.97 12.95 16.10; Br111 0.36 13.18 16.35; Br113 1.68 10.14 17.59; H114 2.43 9.02 17.15", "the saddle": "Ti66 1.86 9.35 11.24; O82 2.00 13.13 13.43; O84 1.83 8.93 13.24; Ti91 1.72 11.83 14.71; Ti93 -0.12 9.29 13.52; Ti96 3.80 9.26 13.57; O100 0.30 11.03 13.99; O103 3.26 10.87 14.19; Br109 3.84 13.03 16.09; Br111 0.33 13.01 16.39; Br113 1.59 9.25 16.17; H114 1.78 8.87 14.56", "the path's end": "Ti66 1.82 9.38 11.21; O82 2.06 13.10 13.40; O84 1.82 8.71 13.18; Ti91 1.62 11.73 14.65; Ti93 -0.12 9.27 13.71; Ti96 3.79 9.18 13.63; O100 0.49 11.06 13.52; O103 3.12 10.63 14.42; Br109 3.77 13.01 16.07; Br111 0.05 13.11 16.05; Br113 0.59 9.67 16.14; H114 1.80 7.72 13.21"}, "notes_on_the_results": {"doubts": ["The search met a form of the surface 1.27 eV below the one that it began from, and energies count from the lower. A state that doesn't share that form may be too high by about as much."]}, "run_times": ["search for the lowest product with the learned potential PET-MAD and D3(BJ), 3 runs (110 to 112 atoms): 492 to 622 s each on 16 vCPUs (AMD EPYC, Intel Xeon).", "r²SCAN+rVV10 relaxation, with the learned potential PET-MAD choosing the steps, 15 runs (108 to 114 atoms): 91 to 618 s each on 16 vCPUs (AMD EPYC, Intel Xeon, Intel Xeon 6975P-C).", "r²SCAN+rVV10 single point, with a search for lower electronic states, 18 runs (108 to 114 atoms): 222 to 713 s each on 16 vCPUs (AMD EPYC, AMD EPYC 9755, Intel Xeon, Intel Xeon 6975P-C, Intel Xeon Platinum 8488C).", "r²SCAN+rVV10 relaxation of a molecule in the DFT code, with the learned potential PET-MAD choosing the steps (2 atoms): 13 s on 8 vCPUs (AMD EPYC).", "r²SCAN+rVV10 single point of a molecule in the DFT code, with a search for lower electronic states (2 atoms): 16 s on 8 vCPUs (AMD EPYC).", "relaxations with the learned potential PET-MAD and D3(BJ) (112 atoms): 395 s on 8 vCPUs (AMD EPYC).", "search for the step's paths with the learned potential PET-MAD and D3(BJ) (114 atoms): 7,621 s on 16 vCPUs (AMD EPYC).", "starts for a second search with the learned potential PET-MAD and D3(BJ) (114 atoms): 500 s on 8 vCPUs (AMD EPYC).", "searches for saddles and their ends with a learned potential, and not DFT (114 atoms): 166 s on one shared H100.", "single points on a second search's paths with the learned potential PET-MAD and D3(BJ) (114 atoms): 182 s on 4 vCPUs (AMD EPYC).", "r²SCAN+rVV10 search for saddles and their ends in the DFT code, with the learned potential PET-MAD choosing the steps (114 atoms): 1,253 s on 16 vCPUs (AMD EPYC).", "rev-vdW-DF2 single point, with a search for lower electronic states, 2 runs (112 to 114 atoms): 120 to 253 s each on 16 vCPUs (AMD EPYC, Intel Xeon 6975P-C).", "RPBE single point, with a search for lower electronic states, 2 runs (112 to 114 atoms): 99 to 186 s each on 16 vCPUs (AMD EPYC, AMD EPYC 9755).", "HSE06-D3(BJ) single point, with a search for lower electronic states, 2 runs (112 to 114 atoms): 33 to 43 s each on one H100.", "ωB97M-V single point, with a search for lower electronic states, 2 runs (112 to 114 atoms): 78 to 86 s each on one H100.", "rev-vdW-DF2 single point of a molecule in the DFT code, with a search for lower electronic states (2 atoms): 11 s on 8 vCPUs (AMD EPYC).", "RPBE single point of a molecule in the DFT code, with a search for lower electronic states (2 atoms): 6 s on 8 vCPUs (AMD EPYC).", "HSE06-D3(BJ) single point of a molecule in the DFT code, with a search for lower electronic states (2 atoms): 13 s on 8 vCPUs (AMD EPYC).", "ωB97M-V single point of a molecule in the DFT code, with a search for lower electronic states (2 atoms): 33 s on 8 vCPUs (AMD EPYC).", "rev-vdW-DF2 single points on 3 structures in the DFT code, with a search for lower electronic states (114 atoms): 423 s on 16 vCPUs (AMD EPYC).", "RPBE single points on 3 structures in the DFT code, with a search for lower electronic states (114 atoms): 392 s on 16 vCPUs (Intel Xeon 6975P-C).", "HSE06-D3(BJ) single points on 3 structures in the DFT code, with a search for lower electronic states (114 atoms): 92 s on one H100.", "ωB97M-V single points on 3 structures in the DFT code, with a search for lower electronic states (114 atoms): 262 s on one H100.", "r²SCAN+rVV10 force constants by finite differences in the DFT code, 4 runs (112 to 114 atoms): 1,339 to 2,433 s each on 16 vCPUs (AMD EPYC, AMD EPYC 9755, Intel Xeon).", "r²SCAN+rVV10 force constants by finite differences in the DFT code (2 atoms): 20 s on 8 vCPUs (AMD EPYC)."]}